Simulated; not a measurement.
{"series": "CHCOH* → COH* + CH*, on the clean faces of conductors", "what_changes": "the face", "about": "These values are gathered from the members' own records, and the series may have further members that aren't given here. A pair of members is compared in the methods that have both. The methods disagree on it if two put it in opposite orders, each by more than any stated margin, and it's otherwise too close to tell if one is within that margin. Signs are counted likewise. A percentage is null where the mean size is within the margin. Agreement between methods doesn't show that they're right.", "quantities": [{"quantity": "the reaction's energy, in eV", "methods_and_checks": ["Plane-wave PAW DFT. rev-vdW-DF2 made the structures and vibrations, from starts that learned potentials proposed, and r²SCAN+rVV10, optB88-vdW and RPBE are single points on those structures. optB88-vdW is close kin to rev-vdW-DF2, so their agreement shows little, and RPBE has no dispersion, so it binds large fragments too weakly. A star marks what is adsorbed. Each fragment is alone in its cell on a clean face, where a film that grows is crowded and rough. Energies are electronic, with no zero-point energy unless they say so. Against 9 binding energies of H, O and small molecules on Ru, Rh and Ir, derived from measurements, the mean absolute error was 0.33 eV (29% of the mean size) in rev-vdW-DF2, 0.49 (43%) in r²SCAN+rVV10, 0.33 (29%) in optB88-vdW and 0.29 (25%) in RPBE. In rev-vdW-DF2, all of them were too strong. RPBE's error is mostly that of NH₃ and two alkanes, which it binds too weakly or not at all. In rev-vdW-DF2, 7 differences between them of over 0.2 eV (0.61 on average) were 25% off, and 100% had the right sign. So rev-vdW-DF2 missed our pass mark (0.2 eV and 25%, with differences under 50% off and 85% right in sign). Trends between faces are barely tested. No measured case had a halogen, a precursor or a large ligand, or was on Mo or a compound."], "members": [{"member": "Ni(111)", "rev-vdW-DF2": -0.01, "r²SCAN+rVV10": 0.2, "optB88-vdW": -0.04, "RPBE": -0.02}, {"member": "Rh(111)", "rev-vdW-DF2": -0.57, "r²SCAN+rVV10": -0.67, "optB88-vdW": -0.51, "RPBE": -0.52}], "agreement": {"margin": 0.05, "all methods but RPBE": {"on_each_member's_sign": {"agree": 1, "disagree": 0, "too_close_to_tell": 1}, "on_each_pair's_order": {"agree": 1, "disagree": 0}}, "all methods": {"on_each_member's_sign": {"agree": 1, "disagree": 0, "too_close_to_tell": 1}, "on_each_pair's_order": {"agree": 1, "disagree": 0}}, "r²SCAN+rVV10 against rev-vdW-DF2": {"on_each_member's_sign": {"agree": 1, "disagree": 0, "too_close_to_tell": 1}, "on_each_pair's_order": {"agree": 1, "disagree": 0}, "mean_difference": 0.055, "mean_absolute_difference_as_percent_of_the_mean_size": 53.4, "mean_absolute_difference_in_changes_between_members_as_percent_of_their_mean_size": 55.4}, "optB88-vdW against rev-vdW-DF2": {"on_each_member's_sign": {"agree": 1, "disagree": 0, "too_close_to_tell": 1}, "on_each_pair's_order": {"agree": 1, "disagree": 0}, "mean_difference": 0.015, "mean_absolute_difference_as_percent_of_the_mean_size": 15.5, "mean_absolute_difference_in_changes_between_members_as_percent_of_their_mean_size": 16.1}, "RPBE against rev-vdW-DF2": {"on_each_member's_sign": {"agree": 1, "disagree": 0, "too_close_to_tell": 1}, "on_each_pair's_order": {"agree": 1, "disagree": 0}, "mean_difference": 0.02, "mean_absolute_difference_as_percent_of_the_mean_size": 10.3, "mean_absolute_difference_in_changes_between_members_as_percent_of_their_mean_size": 10.7}}}, {"quantity": "the barrier, as the rise from the reactants to the highest of them, the top and the products, in eV", "methods_and_checks": ["Plane-wave PAW DFT. rev-vdW-DF2 made the structures and vibrations, from starts that learned potentials proposed, and r²SCAN+rVV10, optB88-vdW and RPBE are single points on those structures. optB88-vdW is close kin to rev-vdW-DF2, so their agreement shows little, and RPBE has no dispersion, so it binds large fragments too weakly. A star marks what is adsorbed. Each fragment is alone in its cell on a clean face, where a film that grows is crowded and rough. Energies are electronic, with no zero-point energy unless they say so. Against 15 barriers of small molecules on Ru, Rh, Ir and NiAl, derived from measurements (three are those of functionals that match molecular beams, one of them RPBE), the mean absolute error was 0.41 eV (46% of the mean size) in rev-vdW-DF2, 0.50 (55%) in r²SCAN+rVV10, 0.35 (39%) in optB88-vdW and 0.16 (18%) in RPBE. On average rev-vdW-DF2 put the 7 from the gas 0.56 eV (77%) too low, the 5 splittings on the surface 0.29 eV (31%) too low and the 3 recombinations 0.28 eV (22%) too high. In rev-vdW-DF2, 29 differences between them of over 0.2 eV (0.87 on average) were 58% off, and 86% had the right sign. So rev-vdW-DF2 missed our pass mark (0.2 eV and 25%, with differences under 50% off and 85% right in sign). RPBE met it. Trends between faces are barely tested. No measured case had a halogen, a precursor or a large ligand, or was on Mo or a silicide."], "members": [{"member": "Ni(111)", "rev-vdW-DF2": 0.96, "r²SCAN+rVV10": 1.05, "optB88-vdW": 0.96, "RPBE": 0.99}, {"member": "Rh(111)", "note": "On the lowest proposed path DFT found no saddle, and its start relaxed straight to the products. ", "r²SCAN+rVV10": 0.4, "optB88-vdW": 0.5, "RPBE": 0.49}]}]}